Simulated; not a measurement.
{"formula": "HfNiRhIr", "space_group": "Pmmm", "property": "plasma frequency and Fermi velocity", "method": {"name": "r²SCAN", "program": "The DFT code and BoltzTraP2 26.3.1", "known_error": "In our tests on 28 metals, its plasma frequencies missed the measured ones by 13% in the median and were mostly too high, most of all in the magnets Fe and FeSn, at 1.7 and 2.6 times the measured."}, "notes": ["BoltzTraP2 interpolated the bands from 559 irreducible k-points. The sums over the Fermi surface are at 300 K, without spin–orbit coupling. The plasma frequency is Drude's, unscreened. All electrons are taken to have one mean free path λ, which isn't calculated. Correlations that make electrons heavier are left out.", "These are the figures of the magnetic order that is given, and can change much with that order."], "caution": "The crystal's structure or ground state is in some doubt; see the notes after the results.", "values": {"plasma_frequency_eV": 5.03, "rms_fermi_velocity_1e5_m_per_s": 4.3, "resistivity_times_mean_free_path_1e-16_ohm_m2": 9.13, "lowest_plasma_frequency_eV": 4.46, "highest_plasma_frequency_eV": 5.46, "resistivity_times_mean_free_path_along_best_axis_1e-16_ohm_m2": 7.26, "resistivity_times_mean_free_path_along_worst_axis_1e-16_ohm_m2": 12.0, "spin_polarisation_of_current_percent": -9}, "structure": {"cell": {"a": 3.761, "b": 3.897, "c": 3.936}, "sites": [["Hf", "1a", 0, 0, 0], ["Ni", "1g", 0, 0.5, 0.5], ["Rh", "1f", 0.5, 0.5, 0], ["Ir", "1d", 0.5, 0, 0.5]], "relaxed_in": "r²SCAN", "starting_structure": "a calculated one from the Alexandria database"}, "ground_state": {"method": "r²SCAN", "program": "dft", "energy_above_hull_meV_per_atom": 15, "magnetic_order": "ferromagnetic", "kind_of_order_is_decided_in_this_method": false}, "notes_on_the_results": {"notes": ["The plasma frequency is 5.46 eV along b, 5.11 along c and 4.46 along a, with a root mean square of 5.03.", "The resistivity times λ is 7.26 × 10⁻¹⁶ Ω m² along b, 9.32 along c and 12.0 along a, with a harmonic mean of 9.13.", "The mean plasma frequency is 3.39 eV for the majority spin and 3.71 eV for the minority spin, which add in squares. In these sums the two spins have 0.46 and 0.30 states per eV and atom, with root-mean-square velocities of 3.71 and 5.08 × 10⁵ m/s. With one relaxation time, the current's spin polarisation is 9%, in favour of the minority spin.", "The remaining notes are on the crystal's structure and ground state.", "The magnetic order is undecided, since the lowest states are too close to rank with confidence. DFT often gives a metal weak moments that the real one lacks, so this one's may not be real."]}, "run_times": {"this_property": ["r²SCAN single point with band energies, 3 runs (4 atoms, 3,456 k-points, spin-polarised): from 21 s (bands at 559 k-points) to 23 s (bands at 219 k-points) on 16 vCPUs (AMD EPYC), summing to 65 s.", "BoltzTraP2, band interpolation and Boltzmann transport, 2 runs (4 atoms, 11 bands): 15 s (219 irreducible k-points) and 22 s (559 irreducible k-points) on 4 vCPUs (AMD EPYC).", "Together these used 20 vCPU-minutes."]}}